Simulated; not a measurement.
{"formula": "Au8Zn3In2", "space_group": "Cmmm", "property": "Bader charges", "method": {"name": "r²SCAN, with Bader's analysis of the density", "program": "our DFT code", "known_error": "In our tests on over 100 crystals, our DFT code's and VASP's mean charges of an element differed by 0.01 e in the median, and by about 0.3 e at most, in perchlorates, where our DFT code's match a calculation with all the electrons."}, "notes": ["Sites are numbered by element in the order of the structure's list, and are given only where an element's atoms differ by 0.05 e or more.", "A Bader charge is not an oxidation state: in a salt it's usually smaller, and in an alloy it also counts how the atoms share the space.", "Our own script averages the atoms' charges, and gives any maximum of the density on a bond between two like atoms of a non-metal or metalloid to those atoms.", "Electrons between the atoms, as in an electride, count as an atom's unless the density has a maximum there.", "The values leave out spin–orbit coupling."], "values": {"mean_charges_e": {"Au": -0.44, "Zn": 0.63, "In": 0.83}, "charges_of_unlike_sites_e": {"Au1": -0.39, "Au2": -0.49, "Au3": -0.44, "Zn1": 0.59, "Zn2": 0.65}, "mean_basin_volumes_Å3": {"Au": 22.1, "Zn": 11.5, "In": 18.9}}, "structure": {"cell": {"a": 7.913, "b": 15.456, "c": 4.077}, "sites": [["Au", "4i", 0, 0.1214, 0], ["Au", "4i", 0, 0.3806, 0], ["Au", "8q", 0.2434, 0.1133, 0.5], ["Zn", "2c", 0.5, 0, 0.5], ["Zn", "4g", 0.2351, 0, 0], ["In", "4j", 0, 0.2516, 0.5]], "relaxed_in": "r²SCAN", "starting_structure": "a calculated one from the Alexandria database"}, "ground_state": {"method": "r²SCAN", "program": "our DFT code", "energy_above_hull_meV_per_atom": 60, "magnetic_order": "none"}, "run_times": {"this_property": ["Our DFT code, r²SCAN single point with Bader charges (13 atoms, 360 k-points): 22 s on 16 vCPUs (Intel Xeon)."]}}